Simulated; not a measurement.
{"formula": "Cs2W3O9(TeO3)", "space_group": "P6_3", "property": "the electronic and static permittivities, Born charges and optical vibrations at Γ", "method": {"name": "the dielectric response, starting from the crystal as relaxed in HSE06+D3", "program": "our DFT code", "run_in": "HSE06+D3", "by_quantity": ["birefringence: HSE06+D3, of the electrons alone, at long wavelengths; in size", "refractive index: HSE06+D3, of the electrons alone, at long wavelengths"], "in_general": "Perturbation theory gives the electronic permittivity and, except in most magnets, the Born charges. Where it can't take the ground state's functional, another stands in. Harmonic vibrations give the ions' part. Against measurements, r²SCAN's electronic permittivity was typically 5% off (HSE06's 2%), at worst 31% high or 66% low, and the top frequency 3%. Across 120 crystals, r²SCAN's static permittivity was typically 4% off below 20, and 21% above. Our DFT code gives the electrons' response and force constants. A repeat uses VASP. Our own scripts take slopes where runs give only forces or Berry phases, impose symmetry and sum rules, find the modes, and apply Gonze and Lee's formulas.", "caveats": ["Our DFT code calculated the response to a field and the vibrations at Γ by perturbation theory in HSE06+D3, for the relaxed crystal. The force constants come from a coarser k-mesh than usual, and are corrected by the change that r²SCAN shows between the two. The field's k-mesh was a little too coarse. So the response is corrected by two thirds of the change that r²SCAN shows from that mesh to a converged one, since HSE06's electronic permittivity changed by about that share in our tests.", "Those differ slightly, which adds to the error of any difference between the runs, and can by itself fail a check."]}, "structure": {"cell": {"a": 7.292, "c": 12.287}, "sites": [["Cs", "2b", "1/3", "2/3", 0], ["Cs", "2b", "1/3", "2/3", 0.3587], ["W", "6c", 0.1466, 0.3382, 0.6649], ["Te", "2a", 0, 0, 0.4264], ["O", "6c", 0.0896, 0.5483, 0.6278], ["O", "6c", 0.1221, 0.2489, 0.1739], ["O", "6c", 0.127, 0.8663, 0.4995], ["O", "6c", 0.193, 0.386, 0.8032]], "relaxed_in": "HSE06+D3", "starting_structure": "a measured one from the Crystallography Open Database"}, "values": {"electronic_permittivity": 3.91, "static_permittivity": 19.9, "refractive_index": 1.977, "birefringence": 0.123, "lowest_optical_vibration_at_Γ_in_cm⁻¹": 30, "highest_vibration_at_Γ_without_the_longitudinal_shift_in_cm⁻¹": 1007, "highest_vibration_at_Γ_with_the_longitudinal_shift_in_cm⁻¹": 1007}, "notes_on_the_results": {"notes": ["Our DFT code calculated the response to a field and the vibrations at Γ by perturbation theory in HSE06+D3, for the relaxed crystal. The force constants come from a coarser k-mesh than usual, and are corrected by the change that r²SCAN shows between the two. The field's k-mesh was a little too coarse. So the response is corrected by two thirds of the change that r²SCAN shows from that mesh to a converged one, since HSE06's electronic permittivity changed by about that share in our tests. Uncorrected, its mean is 3.85.", "Electronic permittivity ε∞, with the ions held: 4.07 in the plane of a and b and 3.59 along c, with a mean of 3.91. Well below the gap and above the vibrations, the mean gives a refractive index of 1.977, and the birefringence is 0.123, with the lower index for a field along c.", "Born charges in e, as means over directions, with their range over an element's sites: Cs +1.43 to +1.51, W +7.44, Te +3.76, O −2.92 to −1.87.", "Static permittivity, with the ions free and the cell held: 24.9 in the plane of a and b and 9.95 along c, with a mean of 19.9. Of the 16.0 that the ions add to the mean, 3.33 comes from the vibration at 181 cm⁻¹ (kinetic energy 58% O and 38% W), 2.23 from that at 100 cm⁻¹ (43% W, 35% Te and 17% O) and 2.12 from that at 144 cm⁻¹ (51% W, 36% O and 12% Te). The lowest vibration that adds 0.1 or more is at 49 cm⁻¹ (88% Cs), and adds 0.68. The polar vibrations' mean frequency, weighted by what each adds and taken over inverse squares, is 120 cm⁻¹.", "Optical vibrations at Γ, without the longitudinal shift, run from 30 to 1007 cm⁻¹, and number 105. The lowest one's kinetic energy is 43% Cs, 37% W and 13% O, and the highest one's 99% O. With the field that a long polar wave brings, the polar vibrations reach 1006 cm⁻¹ at most, so the highest frequency is still the 1007 of one that isn't polar."]}, "run_times": {"this_calculation": ["Our DFT code, HSE06+D3 DFPT Γ-point phonons with their ground state (36 atoms, 18 k-points): 22 min on 32 vCPUs (AMD EPYC).", "Our DFT code, r²SCAN DFPT Γ-point phonons with their ground state, 2 runs (36 atoms): 1.8 min (18 k-points) and 2.9 min (32 k-points) on 16 vCPUs.", "Our DFT code, HSE06 single point (36 atoms, 2×2×2 k-mesh): 26 s on 16 vCPUs (Intel Xeon).", "Our DFT code, HSE06 DFPT permittivity and Born charges with their ground state (36 atoms, 2×2×2 k-mesh): 11 min on 32 vCPUs (AMD EPYC).", "Our DFT code, r²SCAN DFPT permittivity and Born charges with their ground state (36 atoms, 2×2×2 k-mesh): 1.7 min on 16 vCPUs (AMD EPYC).", "Our DFT code, r²SCAN DFPT permittivity and Born charges with their ground state (36 atoms, 32 k-points, 32-point k-mesh for the density and further k-points of its own for the field's response): 32 s on 16 vCPUs (AMD EPYC).", "Together these used 20 vCPU-hours."]}}